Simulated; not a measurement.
{"formula": "LaCuMgS3", "space_group": "P2_1/m", "property": "band gap", "method": {"name": "HSE06, without phonons or spin–orbit coupling, but for the values that name the coupling", "program": "dft", "known_error": "In our tests on 80 compounds of Cu or Ag, HSE06 missed the measured gap by 0.35 eV on average, and was usually too narrow."}, "notes": ["Coordinates of k are in the reciprocal axes of the conventional cell."], "values": {"band_gap_eV": 1.75, "gap_type": "indirect, but nearly direct", "valence_top_at": "Γ", "conduction_bottom_at": "zone-boundary point k = (0, 0, 0.5)", "least_direct_gap_eV": 1.77, "least_direct_gap_at": "zone-boundary point k = (0, 0, 0.5)", "band_gap_with_spin_orbit_eV": 1.75}, "structure": {"cell": {"a": 7.75, "b": 3.856, "c": 8.383, "beta": 103.92}, "sites": [["La", "2e", 0.1933, 0.25, 0.2411], ["Cu", "2e", 0.0847, 0.25, 0.585], ["Mg", "2e", 0.662, 0.25, 0.1538], ["S", "2e", 0.1021, 0.25, 0.8639], ["S", "2e", 0.5645, 0.25, 0.8417], ["S", "2e", 0.7679, 0.25, 0.4789]], "relaxed_in": "r²SCAN", "starting_structure": "a calculated one from the Alexandria database"}, "ground_state": {"method": "r²SCAN", "program": "dft", "energy_above_hull_meV_per_atom": 38, "band_gap_eV": 1.1, "magnetic_order": "none"}, "notes_on_the_results": {"notes": ["Spin–orbit coupling doesn't change the gap in r²SCAN on this structure, and so is taken not to change HSE06's."]}, "run_times": {"this_property": ["HSE06 single point with band energies (12 atoms, 72 k-points, bands at 3 k-points): 21 s on 16 vCPUs (AMD EPYC).", "r²SCAN+SOC single point with band energies (12 atoms, 36 k-points, with a search for the band edges over many further k-points): 18 s on 16 vCPUs (AMD EPYC).", "Together these used 10 vCPU-minutes.", "Of these, the runs added for a study of the band edges with spin–orbit coupling (methods run: r²SCAN+SOC) used 4.8 vCPU-minutes.", "A calculation may also rest on runs that weren't added for it."]}}